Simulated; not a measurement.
{"formula": "SrZrO3", "space_group": "I4/mcm", "property": "point defect", "of": {"defect": "interstitial Zr"}, "method": {"name": "r²SCAN supercell at one k-point, searched from several starting structures in PBEsol, corrected for its size, and set against HSE06's band edges", "program": "VASP 6.6.1, with our DFT code for the band edges and the permittivity, and pydefect 0.10.1 for the correction", "known_error": "This sort of defect wasn't checked systematically, but donors' levels deeper than 0.1 eV were 0.4 eV from measured ones on average, and anion vacancies' 0.6 eV; formation energies were 0.5 eV off for Schottky and Frenkel pairs, nearly all in halides, and a like calculation of neutral oxygen vacancies was 0.8 eV off."}, "notes": ["Charges from +4 to −2 were calculated, in a supercell of 60 atoms whose images lie 10.0 Å apart. There, at one mean-value k-point, away from Γ, VASP relaxed 21 defect structures with PBEsol, and then, with r²SCAN, the best at each charge that the defect held. A relaxation stops, often at its first step in the second functional, once it is predicted to gain under 4 meV more in the first or 8 meV in the second, and that gain is counted. One that runs out of steps may have up to 50 meV left. The size correction (after Kumagai and Oba) uses a static permittivity of 30 to 52 by axis.", "Where Zr has a partly filled d or f shell, its levels are less sure, since r²SCAN misplaces such a shell.", "Each charge's spin was chosen in PBEsol, at a k-point that splits degenerate levels, so a higher one may be the true one. Only its likeliest places were calculated, so a lower one may have been missed. Only the nearest neighbours are listed, so longer bonds may be left out.", "The remaining notes are on the crystal's structure and ground state.", "A real form can lie above another if it is made at high pressure or temperature. DFT can also misrank two forms, as r²SCAN puts rutile above anatase, and hcp Co above bcc.", "The gap in r²SCAN is typically 20 to 30% too narrow, by our tests."], "caution": "Some of these results are doubtful; see the notes after them.", "structure": {"cell": {"a": 5.771, "c": 8.358}, "sites": [["Sr", "4b", 0, 0.5, 0.25], ["Zr", "4c", 0, 0, 0], ["O", "4a", 0, 0, 0.25], ["O", "8h", 0.192, 0.692, 0]], "relaxed_in": "r²SCAN", "starting_structure": "a calculated one from the Materials Project"}, "values": {"stable_charges": null, "transition_levels": null, "formation_energy_with_fermi_level_at_valence_band_top_eV": null, "formation_energy_with_fermi_level_in_mid_gap_eV": null}, "ground_state": {"method": "r²SCAN", "program": "our DFT code", "energy_above_hull_meV_per_atom": 10, "magnetic_order": "none"}, "notes_on_the_results": {"notes": ["The perfect crystal gains by a distortion that a defect or a carrier set off in another calculation, so it is probably unstable at 0 K, and these numbers are for the undistorted form.", "The band edges are HSE06's, by our DFT code, 5.2 eV apart. Aligned by the mean electrostatic potential, HSE06's valence-band top lies 0.71 eV below r²SCAN's, and its conduction-band bottom 0.29 eV above r²SCAN's, whose gap is 4.22 eV with the supercell's settings. Unless it is said below, a deep level stays put while those edges move, so its depth changes by that edge's shift.", "The defect's levels aren't settled, since at a charge of +4, +3, +2 and +1 the whole cell rearranged. Started from the same rearrangement, the perfect supercell gains nothing that matters in PBEsol, so the rearrangement is the defect's own, and reaches too far for this cell.", "The study goes on without counting those runs of the defect, so none of the numbers below is settled. That leaves no calculated state at a charge of +4, +3, +2 and +1, though one there may be stable. It may lie far lower, so any formation energy below may be far too high, and any charge beyond those that were calculated is a guess. As the Fermi level rises through the gap, the defect's charge goes from 0 to −1. (0/−1) lies 4.67 eV above the valence-band top and 0.56 eV below the conduction-band bottom.", "At a charge of 0, with two unpaired electrons and 71% of the atoms' spin on one Zr, it has 4 O at 2.20 to 2.33 Å, and 2 Sr atoms have moved 0.8 Å away from it. At a charge of −1, with three unpaired electrons and 64% of the atoms' spin on one Zr, it has 4 O at 2.31 Å and 2 Sr at 2.76 Å, and 2 Sr atoms have moved 0.7 Å away from it.", "Formation energy, not settled: 6.50 eV with the Fermi level in mid-gap (6.50 eV at the valence-band top and 5.94 eV at the conduction-band bottom), under the conditions of growth that favour the defect most, with a chemical potential, counted from the element at 0 K, of −0.05 eV for Zr, in equilibrium with solid Sr₄Zr₃O₁₀ from the Materials Project and solid Zr₃O from the Materials Project. Under the conditions that favour it least, it costs 9.64 eV more.", "At a charge of −1 the defect can capture a hole from the valence-band top, which frees 4.67 eV. Its luminescence isn't settled, since its levels aren't, so these numbers are only for information. The atoms then move, by 1.9 amu^½ Å in mass-weighted distance, and give 0.67 eV to phonons, so the emission peaks at 3.99 eV. Of that relaxation, 0.40 eV is the correction for the cell's size, mostly for the ions' polarisation beyond it. The motion and its forces are only those within the cell. By the forces that set off that motion, the phonons' mean energy is 54 meV, and so the Huang–Rhys factor is 12. That makes the band 0.45 eV wide at half its height in the cold, and 0.51 eV at 300 K. The two states' parabolas cross 5.9 eV up, which is the classical barrier to capture without light. Any error in HSE06's gap passes into these energies.", "These further numbers aren't settled. States at a charge of +4, +3, +2 and +1 aren't counted, since the whole cell rearranged. If they are counted, then by r²SCAN's own states, at +4, +3, +2, +1, 0, −1 and −2, (+4/+3) lies 1.16 eV below the conduction-band bottom, (+3/+2) lies 0.94 eV below the conduction-band bottom, (+2/+1) lies 0.90 eV below the conduction-band bottom and (+1/−1) lies 0.52 eV below the conduction-band bottom. The formation energy in mid-gap is then −0.45 eV, under the conditions of growth that favour the defect most.", "The remaining notes are on the crystal's structure and ground state.", "The crystal lies 10 meV per atom above another structure of this formula, a measured one (COD 1528398) in space group Pnma."]}, "run_times": {"this_property": ["Our DFT code, r²SCAN single point (10 atoms, 75 k-points): 4 s on 4 vCPUs (AMD EPYC).", "Our DFT code, HSE06 single point with band energies (10 atoms, 75 k-points, bands at 3 k-points): 31 s on 16 vCPUs (AMD EPYC).", "Our DFT code, r²SCAN single point with band energies (10 atoms, 5×5×5 k-mesh, bands at 4 k-points): 5 s on 4 vCPUs (AMD EPYC).", "Our DFT code, r²SCAN DFPT Γ-point phonons, permittivity and Born charges with their ground state (10 atoms, 75 k-points, further k-points of its own for the field's response): 15 s on 16 vCPUs (AMD EPYC).", "pydefect, finite-size charge corrections, 25 runs: 2 s each on 4 vCPUs (AMD EPYC), summing to 50 s.", "Its runs, timed or not, include those on the perfect crystal, and any on an element, but not those behind its hull of competing phases."]}}